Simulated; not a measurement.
{"formula": "Ti3TaRu4", "space_group": "I4/mmm", "property": "relaxed structure and formation energy", "method": {"name": "r²SCAN", "program": "dft", "known_error": "On alloys and other crystals with few anions or none in our tests, it missed measured formation enthalpies by 0.05 eV per atom and volumes by 1.5% on average. Its competing phases and elements may have used one too. Put on one zero, their energies agreed within 0.13 meV per atom in nine of ten, but about one magnetic run in fifty ended in another state."}, "notes": ["A learned potential took the relaxation's first steps, and DFT finished it. No distortion of lower symmetry was looked for, except any that an order of spins or orbitals brings, so the crystal may be unstable against one.", "The values with spin–orbit coupling rest on a further run, with no atom moved. All the others leave it out.", "The hull is built from a list of measured and predicted phases of these elements, in the same method. Most of those were relaxed by a learned potential and then loosely by DFT, which in a few left the potential's cell as it was.", "In our tests the cohesive energies of 22 transition metals missed by 0.4 eV per atom on average, and a compound carries its elements' errors in proportion.", "The states at the Fermi level are averaged over about 0.1 eV.", "A label such as Ti1 counts that element's sites, in the structure's order.", "The formation energy is relative to ω-Ti (lower in r²SCAN than its usual form), bcc Ta and hcp Ru."], "caution": "Some of these results are doubtful; see the notes after them.", "structure": {"cell": {"a": 4.368, "c": 12.356}, "sites": [["Ti", "2a", 0, 0, 0], ["Ti", "4e", 0, 0, 0.2489], ["Ta", "2b", 0, 0, 0.5], ["Ru", "8g", 0, 0.5, 0.1261]], "relaxed_in": "r²SCAN", "before_relaxation": {"source": "a guess, made by putting other elements into another crystal's structure, and relaxing or resizing it with learned potentials", "space_group": "I4/mmm", "cell": {"a": 4.385, "c": 12.423}, "sites": [["Ti", "2a", 0, 0, 0], ["Ti", "4e", 0, 0, 0.2485], ["Ta", "2b", 0, 0, 0.5], ["Ru", "8g", 0, 0.5, 0.1254]]}}, "values": {"formation_energy_eV_per_atom": -0.742, "energy_above_hull_meV_per_atom": 1, "cohesive_energy_eV_per_atom": 6.64, "band_gap_eV": 0.0, "states_at_fermi_level_per_eV_per_atom": 0.3, "unenhanced_sommerfeld_coefficient_mJ_per_K2_per_mol_of_atoms": 0.7, "density_g_per_cm3": 10.27, "volume_Å3_per_atom": 14.74, "magnetic_order": "none", "formation_energy_with_spin_orbit_eV_per_atom": -0.743, "band_gap_with_spin_orbit_eV": 0.0, "states_at_fermi_level_with_spin_orbit_per_eV_per_atom": 0.3, "dimensions_of_bonding": 3, "is_polar": false, "nearest_neighbours_Å": {"Ti–Ru": 2.66, "Ta–Ru": 2.68}, "neighbours": {"Ti1": "8 Ru at 2.68 Å, 2 Ti at 3.08 Å and 4 Ta at 3.09 Å", "Ti2": "8 Ru (4 at 2.66 and 4 at 2.67 Å), 5 Ti (1 at 3.08 and 4 at 3.09 Å) and 1 Ta at 3.10 Å", "Ta": "8 Ru at 2.68 Å and 6 Ti (4 at 3.09 and 2 at 3.10 Å)", "Ru": "6 Ti (2 at 2.66, 2 at 2.67 and 2 at 2.68 Å), 2 Ta at 2.68 Å and 6 Ru (1 at 3.06, 4 at 3.09 and 1 at 3.12 Å)"}, "lowest_mixture_of_other_formulas": [{"formula": "Ti5TaRu6", "space_group": "Immm", "share_of_atoms": 0.9, "formation_energy_eV_per_atom": -0.778, "structure_is_from": "Alexandria"}, {"formula": "TaRu", "space_group": "P2/m", "share_of_atoms": 0.1, "formation_energy_eV_per_atom": -0.429, "structure_is_from": "our own calculations"}], "energy_above_that_mixture_meV_per_atom": 1}, "notes_on_the_results": {"notes": ["Learned potentials relaxed some other structures of this formula and put them higher, and DFT didn't calculate them, so one may still be lower. The nearest is in space group Pmmm, and is estimated to lie about 10 meV per atom higher.", "The relaxed crystal is itself among the listed phases, one built by analogy with a form of Sc₃TaRu₄.", "No lower state came from starting with parallel or opposed spins."]}, "run_times": {"relaxation_and_ground_state": ["The learned potential PET-MAD, first guess at the structure, which DFT may not use (8 atoms): 11 s on 4 vCPUs (Intel Xeon).", "r²SCAN single point, 8 runs: from 8 s (8 atoms, 288 k-points, light settings) to 23 s (16 atoms, 128 k-points, spin-polarised, light settings) on 4 vCPUs (AMD EPYC), summing to 1.7 min.", "r²SCAN single point, 2 runs (16 atoms, spin-polarised, light settings): 14 s (128 k-points) and 15 s (144 k-points) on 16 vCPUs (AMD EPYC).", "r²SCAN relaxation (8 atoms, 288 k-points, 6 steps): 24 s on 4 vCPUs (AMD EPYC).", "r²SCAN relaxation (8 atoms, 800 k-points, 4 steps): 10 s on 16 vCPUs (AMD EPYC).", "r²SCAN single point with band energies (8 atoms, 400 k-points, bands at 174 k-points): 20 s on 4 vCPUs (AMD EPYC).", "r²SCAN single point with density of states (8 atoms, 147 k-points, 1,176-point k-mesh for the density of states): 12 s on 4 vCPUs (AMD EPYC).", "r²SCAN+SOC single point with density of states (8 atoms, 147 k-points, 1,176-point k-mesh for the density of states): 14 s on 16 vCPUs (AMD EPYC).", "Together these used 26 vCPU-minutes."]}}